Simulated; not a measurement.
{"formula": "CaIr3Si2", "space_group": "Imma", "property": "Mössbauer parameters", "of": {"nucleus": "193Ir"}, "method": {"name": "r²SCAN", "program": "dft", "known_error": "These runs use's own PAW data, which differ from the ground state's."}, "notes": ["Spin–orbit coupling is left out, which can move the gradients at and beside Ir. In our tests it moved some heavy elements' by next to nothing, and Bi's in Bi₂Se₃ by over half."], "structure": {"cell": {"a": 7.082, "b": 9.726, "c": 5.598}, "sites": [["Ca", "4e", 0, 0.25, 0.7225], ["Ir", "4c", 0.25, 0.25, 0.25], ["Ir", "8f", 0.2833, 0, 0], ["Si", "8h", 0, 0.0784, 0.1973]], "relaxed_in": "r²SCAN", "starting_structure": "a calculated one, made by putting other elements into a structure from the Materials Project or the Crystallography Open Database and relaxing it with the learned potential PET-OMat"}, "values": {"sites": {"Ir1": {"isomer_shift_mm_per_s": -0.3, "quadrupole_splitting_mm_per_s": 2.06, "Vzz_1e21_V_per_m2": 13.0, "asymmetry": 0.42, "Vzz_axis": "at 43° to its shortest bond (to Si)"}, "Ir2": {"isomer_shift_mm_per_s": -0.32, "quadrupole_splitting_mm_per_s": 1.54, "Vzz_1e21_V_per_m2": 9.74, "asymmetry": 0.4, "Vzz_axis": "at 84° to its shortest bond (to Si)"}}, "mean_isomer_shift_mm_per_s": -0.32}, "ground_state": {"method": "r²SCAN", "program": "dft", "energy_above_hull_meV_per_atom": 27, "magnetic_order": "none"}, "notes_on_the_results": {"notes": ["The parameters are for atoms at rest. Velocities are for the γ ray of 73 keV. The splitting has the sign of eQVzz, for the ground level's tabulated quadrupole moment Q of +751 mb (Stone, IAEA, INDC(NDS)-0833, 2021). A site's number counts its element's sites in the structure's order.", "By Löwdin's projections in the DFT code, Ir1's d orbitals hold 8.17 electrons, and dxy + dx²−y² − (dxz + dyz)/2 − dz² is −0.03, with z along the axis of Vzz; Ir2's d orbitals hold 8.15 electrons, and dxy + dx²−y² − (dxz + dyz)/2 − dz² is −0.25, with z along the axis of Vzz. These counts move charge from anions to cations, so they compare only between sites with like neighbours, and to about 0.03 electron. A positive imbalance makes Vzz more positive, but uneven p orbitals, which aren't counted, often outweigh it.", "The isomer shift is against Ir metal, from the density at the nucleus by a straight line that is fitted to the measured shifts of 7 sites. So few sites make the known error itself unsure, and five of them are complex ions, which we calculated in salts of our own choice."]}, "run_times": {"this_property": ["r²SCAN single point with electric field gradients (12 atoms, 1,152 k-points): 63 s on 4 vCPUs (Intel Xeon).", "r²SCAN single point with electric field gradients on a coarser k-mesh as a check (12 atoms, 576 k-points): 32 s on 4 vCPUs (Intel Xeon).", "r²SCAN single point (12 atoms, 576 k-points): 14 s on 16 vCPUs (AMD EPYC).", "Together these used 10 vCPU-minutes."]}}